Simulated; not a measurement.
{"formula": "Ba2NiAs3", "space_group": "Fmmm", "property": "optical response and colour of a metal", "method": {"name": "r²SCAN+rVV10", "program": "dft", "known_error": "In our tests on 21 metals, its reflectance near 633 nm missed the measured one by 4 percentage points in the median, but by 19 to 28 in copper, TiN and AuAl₂, and in an earlier test by 38 in VN."}, "notes": ["The spectrum is that of independent particles, without local fields or spin–orbit coupling. The free electrons' damping isn't calculated, but taken as 0.1 eV. The transitions between bands are smeared by 0.1 eV, and their lifetimes, which would smooth peaks and dips, are left out.", "A reflectance is a flat surface's at normal incidence, and the colour is that of its mirror reflection in daylight. They and ε are means over polarisations. The film is free-standing and has that mean ε, and the sunlight is AM1.5G. The sphere is far smaller than the wavelength, and a value for a range is a mean over photon energy. The dip is the lowest clear local minimum from 390 to 750 nm, and its place is only rough.", "The lowest plasmon is taken as the first energy at which ε₁ rises through zero with an ε₂ under 2, or under 5 if that zero is sharp. The strongest peak of energy loss can lie far higher. Over 8 eV ε₁ often grazes zero, so the plasmon can be many eV wide, and another zero could have counted. Its energy hasn't been tested against measurement."], "structure": {"cell": {"a": 9.25, "b": 9.3, "c": 14.679}, "sites": [["Ba", "8f", 0.25, 0.25, 0.25], ["Ba", "8h", 0, 0.2221, 0], ["Ni", "8i", 0, 0, 0.3312], ["As", "8i", 0, 0, 0.1777], ["As", "16n", 0.2058, 0, 0.4166]], "relaxed_in": "r²SCAN+rVV10", "starting_structure": "a calculated one from the Alexandria database"}, "values": {"unscreened_plasma_energy_of_free_electrons_eV": 2.34, "least_unscreened_plasma_energy_over_polarisations_eV": 1.09, "polarisation_of_plasmon_and_onset": "along a", "lowest_plasmon_eV": 11.66, "interband_onset_eV": null, "reflectance_percent": {"450 nm": 36, "550 nm": 42, "633 nm": 42, "650 nm": 42}, "permittivity_at_633_nm": {"ε1": 3.9, "ε2": 14}, "dip_in_reflectance": {"wavelength_nm": 740, "reflectance_percent": 39}, "interband_ε2": {"0.5 eV": 31, "0.75 eV": 23, "1 eV": 15, "1.25 eV": 9.7, "1.5 eV": 11, "2 eV": 13, "3 eV": 8.2, "5 eV": 5.9}, "colour_CIELAB": {"L*": 71, "a*": -3, "b*": 6, "C*": 7}, "sunlight_absorbed_by_an_opaque_piece_percent": 57, "daylight_through_a_10_nm_film_percent": 36, "width_of_hyperbolic_range_eV": 0.0, "absorption_of_a_small_sphere_in_water_um2_per_um3": {"400 to 700 nm": 18, "700 to 1350 nm": 6.8}, "mean_interband_ε2_from_800_to_2500_nm": 17}, "ground_state": {"method": "r²SCAN+rVV10", "program": "dft", "energy_above_hull_meV_per_atom": 114, "magnetic_order": "none"}, "notes_on_the_results": {"notes": ["The free electrons' plasma energy is 2.34 eV (3.2 along a, 1.1 along b and 2.3 along c). The plasmon is given for light polarised along a, where the crystal conducts best. That polarisation's ε₁ first rises through zero at 1.32 eV, but with an ε₂ of 11 that is too damped to count as a plasmon. The lowest zero that is sharp, or has little loss, is the plasmon at 11.66 eV.", "Up to 8 eV, the mean ε₂ of the transitions between bands has a local peak of 13 at 2.0 eV. For light polarised along a, the ε₂ of the transitions between bands is already over 1 at 0.3 eV, the lowest energy that is looked at, so no onset is given. A clear window, in which it stays under 1 just above the plasmon, is looked for only where the plasmon lies under 5 eV.", "At 633 nm, by axis, ε is 0.22 + 18i along a, 6.5 + 7.3i along b and 5.1 + 15i along c. Depending on the polarisation, it reflects 52% along a, 31% along b and 45% along c, a contrast of 21 points.", "The absorption of a small sphere of it in water has no strong, clear peak between 0.5 and 5 eV, but rises to 56 μm² per μm³ by 5 eV. The sphere's plasmon needs ε₁ near −3.5 and a small ε₂.", "From 5.44 eV to 7.31 eV, ε₁ is negative for one polarisation and positive for another, and that is the widest of several such stretches. But to count as hyperbolic it has to be larger in size than ε₂ in both, and no such range is 0.05 eV wide. Within that stretch it comes nearest at 6.19 eV, where ε is 0.98 + 4.7i along a, 2.0 + 7.3i along b and −1.6 + 5.9i along c."]}, "run_times": {"this_property": ["r²SCAN+rVV10 single point with independent-particle optics (12 atoms, 180 k-points, 201 bands, k·p interpolation between the k-points): 67 s on 16 vCPUs (Intel Xeon)."]}}